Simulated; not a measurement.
{"formula": "Ba2Ru4Ge3As", "space_group": "Amm2", "property": "optical response and colour of a metal", "method": {"name": "r²SCAN", "program": "dft", "known_error": "In our tests on 21 metals, its reflectance near 633 nm missed the measured one by 4 percentage points in the median, but by 19 to 28 in copper, TiN and AuAl₂, and in an earlier test by 38 in VN."}, "notes": ["The spectrum is that of independent particles, without local fields or spin–orbit coupling. The free electrons' damping isn't calculated, but taken as 0.1 eV. The transitions between bands are smeared by 0.1 eV, and their lifetimes, which would smooth peaks and dips, are left out.", "A reflectance is a flat surface's at normal incidence, and the colour is that of its mirror reflection in daylight. They and ε are means over polarisations. The film is free-standing and has that mean ε, and the sunlight is AM1.5G. The sphere is far smaller than the wavelength, and a value for a range is a mean over photon energy.", "The lowest plasmon is taken as the first energy at which ε₁ rises through zero with an ε₂ under 2, or under 5 if that zero is sharp. The strongest peak of energy loss can lie far higher. Over 8 eV ε₁ often grazes zero, so the plasmon can be many eV wide, and another zero could have counted. Its energy hasn't been tested against measurement."], "values": {"unscreened_plasma_energy_of_free_electrons_eV": 2.87, "least_unscreened_plasma_energy_over_polarisations_eV": 2.47, "polarisation_of_plasmon_and_onset": "along c", "lowest_plasmon_eV": 12.28, "interband_onset_eV": null, "reflectance_percent": {"450 nm": 40, "550 nm": 41, "633 nm": 38, "650 nm": 38}, "permittivity_at_633_nm": {"ε1": 6.4, "ε2": 12}, "interband_ε2": {"0.5 eV": 21, "0.75 eV": 17, "1 eV": 14, "1.25 eV": 15, "1.5 eV": 16, "2 eV": 12, "3 eV": 11, "5 eV": 5.9}, "colour_CIELAB": {"L*": 70, "a*": -2, "b*": 0, "C*": 3}, "sunlight_absorbed_by_an_opaque_piece_percent": 56, "daylight_through_a_10_nm_film_percent": 33, "width_of_hyperbolic_range_eV": 0.0, "absorption_of_a_small_sphere_in_water_um2_per_um3": {"400 to 700 nm": 15, "700 to 1350 nm": 7.9}, "mean_interband_ε2_from_800_to_2500_nm": 16}, "structure": {"cell": {"a": 6.119, "b": 6.128, "c": 11.303}, "sites": [["Ba", "2a", 0, 0, 0], ["Ba", "2b", 0.5, 0, 0.5028], ["Ru", "8f", 0.251, 0.2448, 0.2499], ["Ge", "2a", 0, 0, 0.3517], ["Ge", "2a", 0, 0, 0.6578], ["Ge", "2b", 0.5, 0, 0.8408], ["As", "2b", 0.5, 0, 0.1512]], "relaxed_in": "r²SCAN", "starting_structure": "a calculated one, made by putting other elements into a structure from the Materials Project or the Crystallography Open Database and relaxing it with the learned potential PET-OMat"}, "ground_state": {"method": "r²SCAN", "program": "dft", "energy_above_hull_meV_per_atom": 19, "magnetic_order": "none"}, "notes_on_the_results": {"notes": ["The free electrons' plasma energy is 2.87 eV (2.5 along a, 2.7 along b and 3.4 along c). The plasmon is given for light polarised along c, where the crystal conducts best. That polarisation's ε₁ first rises through zero at 1.15 eV, but with an ε₂ of 9.8 that is too damped to count as a plasmon. The lowest zero that is sharp, or has little loss, is the plasmon at 12.28 eV.", "For light polarised along c, the ε₂ of the transitions between bands is already over 1 at 0.3 eV, the lowest energy that is looked at, so no onset is given. A clear window, in which it stays under 1 just above the plasmon, is looked for only where the plasmon lies under 5 eV.", "At 633 nm, by axis, ε is 7.9 + 14i along a, 7.3 + 14i along b and 4.1 + 6.6i along c. Depending on the polarisation, it reflects 42% along a, 42% along b and 29% along c, a contrast of 14 points by the unrounded values.", "The absorption of a small sphere of it in water has no strong, clear peak between 0.5 and 5 eV, but rises to 61 μm² per μm³ by 5 eV. The sphere's plasmon needs ε₁ near −3.5 and a small ε₂.", "From 4.07 eV to 5.10 eV, ε₁ is negative for one polarisation and positive for another, and that is the widest of several such stretches. But to count as hyperbolic it has to be larger in size than ε₂ in both, and no such range is 0.05 eV wide. Within that stretch it comes nearest at 4.28 eV, where ε is −2.1 + 8.7i along a, −2.0 + 8.9i along b and 4.2 + 5.2i along c."]}, "run_times": {"this_property": ["r²SCAN single point with independent-particle optics (10 atoms, 300 k-points, 163 bands, k·p interpolation between the k-points): 2.7 min on 4 vCPUs (AMD EPYC)."]}}